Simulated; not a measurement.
{"formula": "EuAuIn", "space_group": "Pnma", "property": "vacancy", "of": {"defect": "In vacancy", "charge": 0}, "method": {"name": "r²SCAN supercell, relaxed in a fixed cell", "program": "dft", "known_error": "In 25 pure metals the vacancy's energy was 0.3 eV from the measured one on average and up to 1.1 eV off; no alloy or metallic compound was checked, and of magnetic compounds only two oxides, whose O vacancies were 0.3 and 0.9 eV too high."}, "notes": ["It is in an antiferromagnetic supercell of 48 atoms that repeats every 11.3 Å.", "Without a U, a semilocal functional misjudges the 4f shell of Eu. So a vacancy that changes the number of 4f electrons may be 1 eV or more off, and in an oxide one that adds to them is probably too cheap.", "In the compound the chemical potential of In is at most its element's, and wherever it is lower, the vacancy costs less by as much.", "The values leave out spin–orbit coupling.", "The remaining notes are on the crystal's structure and ground state.", "r²SCAN puts Eu's filled 4f levels too high, which narrows the gap of a compound of divalent Eu or closes it, and its volume can be 5% too small.", "r²SCAN can choose the wrong magnetic order in a metal."], "caution": "The crystal's structure or ground state is in some doubt; see the notes after the results.", "structure": {"cell": {"a": 7.581, "b": 4.747, "c": 8.362}, "sites": [["Eu", "4c", 0.0221, 0.25, 0.1888], ["Au", "4c", 0.2796, 0.25, 0.8904], ["In", "4c", 0.1636, 0.25, 0.5693]], "relaxed_in": "r²SCAN", "starting_structure": "a measured one from the Crystallography Open Database"}, "values": {"formation_energy_with_its_atom_put_in_its_element_eV": 1.61, "the_same_with_no_atom_moved_eV": 1.76, "element_as": "tetragonal In (space group I4/mmm)", "change_of_net_moment_muB": 0.2}, "ground_state": {"method": "r²SCAN", "program": "dft", "energy_above_hull_meV_per_atom": 0, "magnetic_order": "antiferromagnetic", "kind_of_order_is_decided_in_this_method": false}, "notes_on_the_results": {"notes": ["Relaxing moves the nearest atoms: 4 Au by 0.06 Å outwards on average; 1 Eu by 0.18 Å inwards.", "A learned potential (PET-OMat) gave DFT its first guess, and found no other low minimum by pushing the atoms around this vacancy.", "The remaining notes are on the crystal's structure and ground state.", "The magnetic order is undecided, since the lowest states are too close to rank with confidence.", "In its magnetic order, a distortion strains the crystal by up to 0.2%, which is averaged out in the structure that is given.", "Spin–orbit coupling takes the ground state's density of states at the Fermi level from 0.60 to 0.88 per eV per atom. So large a change may come from a sharp peak, and is then unreliable."]}, "run_times": {"this_property": ["The learned potential PET-OMat, relaxations of a supercell with a vacancy (47 atoms, 1 defect position): 38 s on 16 vCPUs (AMD EPYC).", "r²SCAN relaxation in a fixed cell, 2 runs (16 k-points, spin-polarised): 2.9 min (48 atoms, 4 steps) and 3.0 min (47 atoms, 5 steps) on 16 vCPUs (AMD EPYC).", "r²SCAN single point, 4 runs (spin-polarised): from 18 s (24 atoms, 32 k-points) to 13 min (47 atoms, 5×5×5 k-mesh) on 16 vCPUs (AMD EPYC), summing to 17 min.", "Together these used 6.2 vCPU-hours.", "Its runs, timed or not, include those on the perfect crystal, but not any shared ones behind its element's energy."]}}